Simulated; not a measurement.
{"formula": "MnSnGeO6", "space_group": "P4_2nm", "property": "dielectric response", "method": {"name": "r²SCAN+U (U = 1.7 eV on Mn) finite displacements for the vibrations and the Born charges, by forces and Berry phases, and HSE06 perturbation theory for the electronic permittivity, at 0 K, in its magnetic order", "program": "dft", "known_error": "In our tests of this method on magnetic insulators in which HSE06 gave a value, most of them with a U, the electronic permittivity was typically 5% from the measured one (12 crystals, whose mean errors reached 10%), and the static one typically 7% (15, many measured at room temperature, whose mean errors reached 21%)."}, "notes": ["Perturbation theory here doesn't take r²SCAN with spin, so the electronic permittivity is HSE06's, on the same structure.", "The indices and the reflectance, at normal incidence, hold well below the gap and above the vibrations, and the polarisability is by Clausius and Mossotti's relation. A single permittivity is a mean over directions, and the single index and the reflectance follow from the mean electronic permittivity. The principal indices are listed lowest first, and the birefringence is their spread.", "Tensors have x along a and y in the plane of a and b, and a Born tensor is that of the atom at its site's listed position, with a row for each direction of the field. An element's sites are numbered in the structure's order.", "The listed frequencies are harmonic, at Γ and transverse, with each degenerate set given once. Stability away from Γ wasn't calculated.", "The static permittivity is for a cell that keeps its shape, so it leaves out any part from a piezoelectric strain.", "The values leave out spin–orbit coupling.", "The remaining notes are on the crystal's structure and ground state.", "In our tests on oxides, the gap in r²SCAN with a U missed measured ones by 0.5 eV on average, and was about as often too wide as too narrow.", "r²SCAN+U can choose the wrong magnetic order, or give one to a crystal that really has none."], "caution": "Some of these results are doubtful; see the notes after them.", "values": {"static_permittivity": 15.6, "electronic_permittivity": 5.26, "ionic_permittivity": 10.3, "refractive_index": 2.29, "principal_refractive_indices": [2.239, 2.239, 2.398], "birefringence": 0.159, "reflectance_below_the_gap": 0.154, "electronic_polarisability_Å3_per_formula_unit": 12.9, "static_permittivity_tensor": [[16.7, 0, 0], [0, 16.7, 0], [0, 0, 13.5]], "electronic_permittivity_tensor": [[5.01, 0, 0], [0, 5.01, 0], [0, 0, 5.75]], "born_charges_e": [{"site": "Mn", "mean": 4.47, "tensor": [[4.23, -0.98, 0], [-0.98, 4.23, 0], [0, 0, 4.94]]}, {"site": "Sn", "mean": 4.52, "tensor": [[4.4, -0.57, 0], [-0.57, 4.4, 0], [0, 0, 4.77]]}, {"site": "Ge", "mean": 4.64, "tensor": [[4.59, -0.74, 0], [-0.74, 4.59, 0], [0, 0, 4.76]]}, {"site": "O1", "mean": -2.24, "tensor": [[-1.95, -0.67, 0.37], [-0.67, -1.95, 0.37], [0.45, 0.45, -2.81]]}, {"site": "O2", "mean": -2.36, "tensor": [[-2.63, -1.45, 0.18], [-1.45, -2.63, 0.18], [0.06, 0.06, -1.83]]}, {"site": "O3", "mean": -2.22, "tensor": [[-2.03, -0.84, -0.42], [-0.84, -2.03, -0.42], [-0.52, -0.52, -2.6]]}], "infrared_active_frequencies_cm-1": [122, 168, 219, 277, 300, 301, 313, 339, 360, 383, 482, 486, 516, 535, 582, 583, 608, 616, 646, 655, 750, 791], "permittivity_that_each_adds": [0.02, 0.07, 0.83, 2.78, 0.29, 0.11, 0.04, 0.84, 1.05, 0.19, 0.43, 2.28, 0.22, 0.31, 0.05, 0.0, 0.03, 0.0, 0.79, 0.0, 0.0, 0.0], "other_optical_frequencies_cm-1": [129, 184, 221, 264, 286, 332, 343, 404, 424, 557, 627, 673, 705, 728, 811], "highest_polar_longitudinal_frequency_cm-1": 795}, "structure": {"cell": {"a": 4.526, "c": 8.97}, "sites": [["Mn", "2a", 0, 0, 0], ["Sn", "2a", 0, 0, 0.3329], ["Ge", "2a", 0, 0, 0.6657], ["O", "4c", 0.1815, 0.1815, 0.8316], ["O", "4c", 0.2003, 0.2003, 0.5096], ["O", "4c", 0.2014, 0.2014, 0.1571]], "relaxed_in": "r²SCAN+U (U = 1.7 eV on Mn)", "starting_structure": "a calculated one from the Alexandria database"}, "ground_state": {"method": "r²SCAN+U", "program": "dft", "energy_above_hull_meV_per_atom": 42, "magnetic_order": "ferromagnetic"}, "notes_on_the_results": {"notes": ["Of the 10.3 that the ions add to the mean permittivity, 2.78 comes from the vibration at 277 cm⁻¹ (kinetic energy 60% Ge and 36% O), 2.28 from that at 486 cm⁻¹ (65% O and 29% Mn) and 1.05 from that at 360 cm⁻¹ (61% Mn, 15% Ge and 15% O). The lowest vibration that adds 0.1 or more is at 219 cm⁻¹ (51% Sn, 31% O and 13% Ge), and adds 0.83. The polar vibrations' mean frequency, weighted by what each adds and taken over inverse squares, is 336 cm⁻¹.", "The lowest optical vibration's kinetic energy is 75% Sn and 17% Ge, and the highest one's 99% O.", "Where the gap without exact exchange is narrow or closed, as it is here, HSE06's electronic permittivity can be far off.", "For comparison, the crystal was relaxed again and calculated wholly in PBEsol, with a U of 3.9 eV on Mn. Its volume there is 0.8% larger. Its gap on the k-mesh is then 0.63 eV. That gives a mean electronic permittivity of 6.69 and a static one of 17.2, with the lowest vibration at 108 cm⁻¹. That relaxation, and any run in PBEsol with phonons or Berry phases, count in this record's times, but not in its values."]}, "run_times": {"this_property": ["r²SCAN+U finite-difference Γ-point phonons with their ground state (18 atoms, 128 k-points, spin-polarised): 4.1 min on 16 vCPUs (AMD EPYC).", "r²SCAN+U single point with Berry-phase polarisation, 22 runs (18 atoms, 320 k-points, spin-polarised): 17 to 65 s each on 16 vCPUs (AMD EPYC), summing to 13 min.", "HSE06 single point (18 atoms, 75 k-points, spin-polarised): 49 s on 16 vCPUs (AMD EPYC).", "HSE06 DFPT permittivity and Born charges with their ground state (18 atoms, 75 k-points, further k-points of its own for the field's response, spin-polarised): 4.3 min on 32 vCPUs (AMD EPYC).", "PBEsol+U single point, 3 runs (18 atoms, spin-polarised): from 16 s (75 k-points) to 34 s (256 k-points) on 4 vCPUs (AMD EPYC), summing to 77 s.", "PBEsol+U relaxation (18 atoms, 100 k-points, spin-polarised, 6 steps): 17 s on 16 vCPUs (AMD EPYC).", "PBEsol+U single point with band energies (18 atoms, 192 k-points, bands at 73 k-points, spin-polarised): 18 s on 16 vCPUs (AMD EPYC).", "PBEsol+U single point with band energies (18 atoms, 192 k-points, bands at 6 k-points, spin-polarised): 33 s on 4 vCPUs (AMD EPYC).", "PBEsol+U DFPT Γ-point phonons, permittivity and Born charges with their ground state (18 atoms, 128 k-points, further k-points of its own for the field's response, spin-polarised): 2.9 min on 16 vCPUs (AMD EPYC).", "Together these used 8.1 vCPU-hours."]}}